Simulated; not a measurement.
{"step": "Al(CH3CH(CH2)CH3)2(N(CH3)2)* → Al(CH3CH(CH2)CH3)(N(CH3)2)* + CH3CH(CH2)CH3*", "abbreviations": {"CH3CH(CH2)CH3": "isobutyl, C4H9"}, "face": "Al₃Sc(111)", "about": "Part of a network of reactions for the thermal atomic layer deposition of Al3Sc on itself. The slab was cut from the crystal at rev-vdW-DF2's lattice (a = 4.094 Å), and is 7.3 Å thick, with its lowest 50% of atoms held and Al and Sc outermost. In rev-vdW-DF2 it had the lowest surface energy of 9 endings of 5 low-index faces that aren't polar, each in its smallest cell, at chemical potentials midway between those of the film's equilibria with its two neighbouring solids. In rev-vdW-DF2's tests of this slab with Cl, CO and an adatom, a finer k-mesh than the energies' moved an energy of adsorption by up to 0.03 eV (2.3%), a wider cell (where the site was the same) by 0.04 eV (2.8%), and more held layers by 0.11 eV (7.6%), where the percentages are of those energies' mean size.", "method": "Plane-wave PAW DFT in our DFT code. rev-vdW-DF2 made the structures and vibrations, from starts that learned potentials proposed, and r²SCAN+rVV10, optB88-vdW and RPBE are single points on those structures. optB88-vdW is close kin to rev-vdW-DF2, so their agreement shows little, and RPBE has no dispersion, so it binds large fragments too weakly. A star marks what is adsorbed. Each fragment is alone in its cell on a clean face, where a film that grows is crowded and rough. Energies are electronic, with no zero-point energy unless they say so. The slab is Al84Sc28, with its lowest 56 atoms held, in a cell of 2.03 nm² by 27.5 Å, with a dipole correction. Its k-mesh is 2×2 shifted for structures and 2×2 shifted for energies, which are extrapolated from a Gaussian smearing of 0.2 eV. Each energy had a search for lower electronic states. rev-vdW-DF2's also tested for a magnet, and the other methods have spin only where it found one. Wavenumbers are with the slab held still, so by the reduced mass the stretch of a bond to one of its atoms is too low, by up to about half where that atom is much the lighter. Reactants and products are each at their lowest found, and apart, from runs that aren't among those timed here. Free molecules and solids were relaxed in rev-vdW-DF2 too, in cells and meshes of their own, and each method has one cutoff for them and the slab. Atoms count as bonded within 1.22 times the sum of their covalent radii plus 0.1 Å, and hollows of different stacking aren't told apart.", "search": "The learned potential PET-MAD began 18 scans and 40 guesses with the bonds half made, and refined the lowest, which it also tried at 24 other places. Another learned potential climbed from 32 copies of the lowest tops. DFT tried 3 of the lowest paths, and a lower one may exist. Moves between sites and conformers are taken to be faster than the step. One calculator jumped between all these structures, which is the likely cause of any warning on its trajectory's energy.", "known_errors": ["Against 15 barriers of small molecules on Ru, Rh, Ir and NiAl, derived from measurements (three are those of functionals that match molecular beams, one of them RPBE), the mean absolute error was 0.41 eV (46% of the mean size) in rev-vdW-DF2, 0.50 (55%) in r²SCAN+rVV10, 0.35 (39%) in optB88-vdW and 0.16 (18%) in RPBE. On average rev-vdW-DF2 put the 7 from the gas 0.56 eV (77%) too low, the 5 splittings on the surface 0.29 eV (31%) too low and the 3 recombinations 0.28 eV (22%) too high. In rev-vdW-DF2, 29 differences between them of over 0.2 eV (0.87 on average) were 58% off, and 86% had the right sign. So rev-vdW-DF2 missed our pass mark (0.2 eV and 25%, with differences under 50% off and 85% right in sign). RPBE met it. Trends between faces are barely tested. No measured case had a halogen, a precursor or a large ligand, or was on Mo or a silicide.", "In all 26 whole reactions that were checked against tabulated enthalpies (of metal halides, carbonyls and RuO₄), all four methods put the way from the gaseous precursor to the film too far uphill, by a mean 1.6 to 1.9 eV a molecule (47% to 57% of the mean size). Their spread doesn't show this error, and how it's shared among the steps is unknown.", "A random 162 steps were searched again on PET-MAD alone, about three times as hard and from another seed. In rev-vdW-DF2 its top was over 0.1 eV lower (about 14% of a typical barrier) in 24, and that much higher in 11. Only 10 of the lower ones were converged saddles that lead to the products, and those were at most 0.5 eV lower.", "As a test of the program alone, VASP made r²SCAN+rVV10 single points on the same structures for 1099 steps of smaller fragments without spin. Its barriers differed from our DFT code's by a mean 0.004 eV (0.6% of their mean size), and by at most 0.03."], "outcome": "The top is a saddle that was converged on DFT's forces, with a negative curvature along its mode. DFT relaxations from its two sides gave the structures before and after it. Those could stop at 0.05 eV/Å, so either may be a shelf and no true minimum.", "top_above_the_reactants_eV": {"rev-vdW-DF2": 0.52, "r²SCAN+rVV10": 0.52, "optB88-vdW": 0.55, "RPBE": 0.55, "range": "0.03 eV, 6% of their mean size (0.03 eV without RPBE)"}, "top_above_the_free_molecule_eV": {"rev-vdW-DF2": -1.49, "r²SCAN+rVV10": -1.53, "optB88-vdW": -1.57, "RPBE": 0.5, "range": "2.07 eV, 163% of their mean size (0.08 eV without RPBE)", "signs": "differ, but only by RPBE's"}, "reaction_energy_eV": {"rev-vdW-DF2": -0.14, "r²SCAN+rVV10": -0.19, "optB88-vdW": -0.06, "RPBE": -0.29, "range": "0.23 eV, 135% of their mean size (0.13 eV without RPBE)", "signs": "agree"}, "rates": {"about": "By transition-state theory, at kT/h over the highest in free energy of the top and the two sides, with no tunnelling, diffusion or count of equivalent paths. Where two fragments meet, a constant is per site, and is to be multiplied by both coverages. The adsorbate's atoms vibrate harmonically on a rigid slab, with imaginary modes and those under 50 cm⁻¹ raised to that, which understates the entropy of what is loosely bound.", "°C": [200, 300, 400], "forward": {"rev-vdW-DF2_zero_point_change_to_the_top_eV": -0.01, "rev-vdW-DF2_prefactor_over_the_top_at_300_°C_per_s": "5.7e+12", "log10_rate_constant_per_s": {"rev-vdW-DF2": [7.3, 8.3, 9.0], "r²SCAN+rVV10": [7.2, 8.2, 8.9], "optB88-vdW": [7.0, 8.1, 8.8], "RPBE": [7.0, 8.1, 8.8], "range": [0.3, 0.2, 0.2], "range_without_RPBE": [0.3, 0.2, 0.2]}}, "backward": {"rev-vdW-DF2_zero_point_change_to_the_top_eV": 0.0, "rev-vdW-DF2_prefactor_over_the_top_at_300_°C_per_s": "8.4e+11", "log10_rate_constant_per_s": {"rev-vdW-DF2": [4.9, 6.2, 7.0], "r²SCAN+rVV10": [4.3, 5.6, 6.5], "optB88-vdW": [5.5, 6.6, 7.4], "RPBE": [3.1, 4.6, 5.7], "range": [2.4, 2.0, 1.7], "range_without_RPBE": [1.2, 1.0, 0.9]}}, "from_the_gas": {"about": "Of an ideal gas that is trapped at every collision, and then either leaves or takes this step, on 15 sites a nm².", "collisions_per_site_and_s_at_10_Pa": [5900.0, 5400.0, 5000.0], "log10_chance_per_collision": {"rev-vdW-DF2": [0.0, 0.0, 0.0], "r²SCAN+rVV10": [0.0, 0.0, 0.0], "optB88-vdW": [0.0, 0.0, 0.0], "RPBE": [-12.7, -11.7, -11.0], "range": [12.7, 11.7, 11.0], "range_without_RPBE": [0.0, 0.0, 0.0]}}}, "in_rev-vdW-DF2": {"apart": {"Al(CH3CH(CH2)CH3)2(N(CH3)2)*": "Al to 2 Al and 1 Sc; N to 1 Sc", "Al(CH3CH(CH2)CH3)(N(CH3)2)*": "Al to 2 Al and 1 Sc; N to 1 Sc", "CH3CH(CH2)CH3*": "C to 1 Al and 1 Sc; C to 1 Sc; H to 1 Sc"}, "along_the_path": {"before": {"eV_against_the_top_on_the_structures_mesh": -0.5, "parting_Al1–C2_Å": 2.03, "bonded": "Al to 2 Al and 1 Sc; N to 1 Sc"}, "top": {"eV_against_the_top_on_the_structures_mesh": 0.0, "parting_Al1–C2_Å": 2.95, "bonded": "Al to 2 Al and 1 Sc; C to 1 Al; H to 1 Sc; N to 1 Sc"}, "after": {"eV_against_the_top_on_the_structures_mesh": -0.52, "parting_Al1–C2_Å": 4.64, "bonded": "Al to 2 Al and 1 Sc; C to 1 Al and 1 Sc; C to 1 Sc; H to 1 Sc; N to 1 Sc"}}, "at_the_top": {"bonds_to_the_slab_Å": {"Al1–Al(s)": [2.6, 3.0], "Al1–Sc(s)": [2.86], "C2–Al(s)": [2.12], "H6–Sc(s)": [2.2], "N32–Sc(s)": [2.38]}, "own_bonds_Å": {"C2–C5": 1.54, "C5–C7": 1.53, "C5–C11": 1.53, "Al1–C15": 1.99, "C15–C18": 1.54, "C18–C20": 1.53, "C18–C24": 1.53, "Al1–N32": 1.91, "C28–N32": 1.48, "N32–C33": 1.47}, "bader_charge_e": -1.14, "bader_charges_e": {"Al1": 1.21, "C2": -0.61, "C5": 0.09, "C7": 0.02, "C11": 0.02, "C15": -0.67, "C18": 0.08, "C20": 0.03, "C24": -0.02, "C28": 0.29, "N32": -1.4, "C33": 0.31}, "work_function_eV": {"clean": 4.43, "with_it": 3.91}, "d_band_centre_of_the_bonded_atoms_when_clean_eV": 1.96, "largest_move_of_a_slab_atom_Å": 0.31, "wavenumbers_cm-1": "83i 41 52 54 59 74 83 105 111 127 144 152 160 170 178 187 227 241 253 257 277 283 301 303 339 350 371 381 396 407 425 517 534 551 623 632 801 806 864 878 896 927 934 939 940 994 1002 1019 1033 1046 1073 1085 1117 1123 1141 1148 1153 1168 1181 1201 1233 1283 1293 1302 1318 1342 1354 1356 1366 1381 1384 1408 1416 1419 1426 1429 1431 1433 1440 1441 1443 1448 1449 1466 2719 2800 2806 2838 2860 2866 2902 2904 2914 2920 2921 2924 2927 2928 2953 2969 2971 2985 2989 2994 3000 3001 3002 3018", "structure_Å": "Al1 0.00 0.00 2.18; C2 1.68 2.42 2.33; H3 1.17 1.81 3.11; H4 1.16 3.39 2.39; C5 3.13 2.58 2.82; H6 3.83 2.86 1.99; C7 3.25 3.75 3.81; H8 2.92 4.69 3.35; H9 4.30 3.88 4.14; H10 2.63 3.55 4.70; C11 3.69 1.30 3.43; H12 3.58 0.44 2.74; H13 3.16 1.06 4.36; H14 4.76 1.40 3.66; C15 0.62 -1.03 3.77; H16 1.38 -0.48 4.34; H17 -0.27 -1.07 4.42; C18 1.10 -2.47 3.49; H19 0.44 -2.93 2.74; C20 1.04 -3.35 4.75; H21 0.01 -3.39 5.14; H22 1.37 -4.37 4.53; H23 1.69 -2.94 5.54; C24 2.52 -2.48 2.92; H25 2.81 -3.50 2.59; H26 3.26 -2.15 3.66; H27 2.60 -1.77 2.07; C28 -2.63 0.14 3.05; H29 -2.47 0.13 4.15; H30 -3.64 0.53 2.86; H31 -2.60 -0.89 2.68; N32 -1.62 0.99 2.38; C33 -1.64 2.30 3.06; H34 -2.65 2.75 2.98; H35 -1.40 2.20 4.14; H36 -0.94 3.00 2.60; Sc(s) -1.56 1.03 0.01; Al(s) 0.70 -0.86 -0.17; Al(s) 1.25 1.98 0.31; Sc(s) 3.98 2.94 -0.21"}}, "notes": ["Whatever has over nine atoms other than H is in a wider cell than the rest. Each energy is taken against its own cell's clean slab.", "No barrier was sought between the gas and its adsorbed state."], "run_times": ["a search for a fragment's poses with the learned potential PET-MAD (148 atoms): 1,205 s on 16 vCPUs (AMD EPYC).", "a search for a step's saddles with the learned potential PET-MAD (148 atoms): 2,005 s on 16 vCPUs (AMD EPYC).", "rev-vdW-DF2 search for a saddle and its ends in our DFT code, with the learned potential PET-MAD choosing the steps (148 atoms): 1,144 s on 16 vCPUs (AMD EPYC).", "rev-vdW-DF2 relaxation of a slab in our DFT code (112 atoms): 53 s on 16 vCPUs (AMD EPYC).", "rev-vdW-DF2 single point on a slab in our DFT code, with a search for lower electronic states, 3 runs (112 to 148 atoms): 47 to 864 s each on 16 vCPUs (AMD EPYC, Intel Xeon).", "r²SCAN+rVV10 single point on a slab in our DFT code, with a search for lower electronic states, 2 runs (112 to 148 atoms): 153 to 450 s each on 16 vCPUs (AMD EPYC, Intel Xeon).", "optB88-vdW single point on a slab in our DFT code, with a search for lower electronic states, 2 runs (112 to 148 atoms): 37 to 95 s each on 16 vCPUs (AMD EPYC, Intel Xeon).", "RPBE single point on a slab in our DFT code, with a search for lower electronic states, 2 runs (112 to 148 atoms): 34 to 37 s each on 16 vCPUs (AMD EPYC).", "searches for saddles and their ends with a learned potential, and not DFT (148 atoms): 23 s on one shared H100.", "rev-vdW-DF2 force constants of an adsorbate by finite differences in our DFT code, 6 runs (148 atoms): 829 to 5,278 s each on 16 vCPUs (AMD EPYC, Intel Xeon)."]}